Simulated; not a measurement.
{"formula": "Re3S4Cl", "space_group": "P2_1/c", "property": "spin–orbit splittings at the band edges", "method": {"name": "r²SCAN with spin–orbit coupling", "program": "dft", "known_error": "In our tests on 11 semiconductors with no atom heavier than tellurium, r²SCAN's split-off energies were typically 5% under the measured ones (in Carrier and Wei, arXiv:cond-mat/0403409), while its gaps are usually too narrow, and its spin splittings have had only one test against measurement (Sakano et al., arXiv:1205.3005)."}, "notes": ["The bands, and so the gap, were made self-consistent with spin–orbit coupling, with no atom moved.", "The crystal has an inversion, which with time reversal keeps every level twofold, so no band's spins are split.", "The remaining notes are on the crystal's structure and ground state.", "The gap in r²SCAN is typically 20 to 30% too narrow, by our tests."], "caution": "The crystal's structure or ground state is in some doubt; see the notes after the results.", "structure": {"cell": {"a": 6.412, "b": 11.429, "c": 11.141, "beta": 113.22}, "sites": [["Re", "4e", 0.0285, 0.0712, 0.1534], ["Re", "4e", 0.0301, 0.1438, 0.9346], ["Re", "4e", 0.3062, 0.5202, 0.5633], ["S", "4e", 0.2315, 0.716, 0.4793], ["S", "4e", 0.2746, 0.0525, 0.8437], ["S", "4e", 0.2839, 0.5854, 0.7611], ["S", "4e", 0.3391, 0.1776, 0.1413], ["Cl", "4e", 0.0824, 0.1547, 0.3685]], "relaxed_in": "r²SCAN", "starting_structure": "a calculated one from the Materials Project"}, "values": {"r²SCAN_gap_without_the_coupling_eV": 1.92, "r²SCAN_gap_with_the_coupling_eV": 1.86, "valence_top_at": "Γ", "conduction_bottom_at": "Γ", "valence_spin_splitting_meV": 0, "valence_spin_splitting_coefficient_α_eV_Å": 0, "conduction_spin_splitting_meV": 0, "conduction_spin_splitting_coefficient_α_eV_Å": 0}, "ground_state": {"method": "r²SCAN", "program": "dft", "energy_above_hull_meV_per_atom": 0, "magnetic_order": "none"}, "notes_on_the_results": {"notes": ["Without the coupling, neither edge is a threefold level that lies clear of the other bands, so no split-off energy is given.", "The remaining notes are on the crystal's structure and ground state.", "Learned potentials relaxed some other structures of this formula and put them higher, and DFT didn't calculate them, so one may still be lower."]}, "run_times": {"this_property": ["r²SCAN+SOC single point with band energies (32 atoms, 12 k-points, with a search for the band edges over many further k-points): 50 s on 16 vCPUs (AMD EPYC)."]}}